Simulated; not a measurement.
{"formula": "Fe2GeP", "space_group": "P2_1/c", "property": "magnetic moments under pressure", "method": {"name": "r²SCAN, from cells of slightly less and more volume with the shape and atoms relaxed, at 0 K", "program": "dft", "known_error": "In our tests of r²SCAN on three strongly magnetic metals, the net moment's fall with pressure was within 12% of the measured one in two of them, but three times too small in YFe₂, and in 29 crystals whose d ln m/d ln V was 1 or more, another meta-GGA found no magnetic order in half, and typically differed by a factor of two in the rest."}, "notes": ["The remaining notes are on the crystal's structure and ground state.", "r²SCAN puts the magnetic metals Cr, Fe and Co too low in energy beside many of their compounds, so one that has been made can seem unstable, most of all where that element is among its competing phases.", "r²SCAN can give a metal moments that are too large, or that the real one lacks, and can choose the wrong order."], "structure": {"cell": {"a": 6.512, "b": 5.935, "c": 5.161, "beta": 89.7}, "sites": [["Fe", "4e", 0.0949, 0.201, 0.0069], ["Fe", "4e", 0.3342, 0.7093, 0.4989], ["Ge", "4e", 0.3744, 0.099, 0.3033], ["P", "4e", 0.1113, 0.5516, 0.1907]], "relaxed_in": "r²SCAN", "starting_structure": "a guess, made by putting other elements into another crystal's structure, and relaxing or resizing it with learned potentials"}, "values": {"log_moment_slope_with_log_volume": 3.29, "hydrostatic_bulk_modulus_GPa": 144}, "ground_state": {"method": "r²SCAN", "program": "dft", "energy_above_hull_meV_per_atom": 83, "magnetic_order": "antiferromagnetic"}, "notes_on_the_results": {"notes": ["With 2% less and more volume (steps of 0.02 in ln V), and the shape and atoms relaxed, in the same magnetic order, the pressure changes by +3.07 and −2.68 GPa, which is a bulk modulus of 144 GPa. Each 1% of volume changes a by 0.40%, b by 0.34% and c by 0.26%, and the angles too.", "The integral of the spin density's size, which is 0.77 μB per atom, changes by −6.05% when squeezed and by +7.09% when stretched, so d ln m/d ln V is 3.29."]}, "run_times": {"this_property": ["r²SCAN relaxation in a fixed cell, 9 runs (16 atoms, 420 k-points, spin-polarised): from 63 s (2 steps) to 9.0 min (4 steps) on 16 vCPUs, summing to 29 min."]}}